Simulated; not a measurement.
{"material": "amorphous Ta₅₀La₃₀Nb₁₁Ti₉ oxide", "nominal_atomic_percent": {"La": 9.51, "Nb": 3.49, "O": 68.3, "Ta": 15.85, "Ti": 2.85}, "how_its_cells_were_made": "The learned potential PET-MAD-S 1.6 cooled 6 melts of about 99 atoms (starting temperature 4000 to 4400 K) at 88 to 96 K/ps, with its pressure corrected to DFT's, to 45% of their starting temperature, and then to 300 K in a few ps. VASP, in r²SCAN+rVV10 without spin, then relaxed each glass's atoms and volume at 0 K. Springs kept the hot anions from pairing. So fast a quench leaves more disorder than a real glass has, and the composition may really crystallise or unmix.", "cell": "Number 3 of 6. One cell's values scatter about the glass's.", "atoms_in_the_cell": {"La": 10, "Nb": 4, "O": 69, "Ta": 16, "Ti": 2}, "structure": {"method": "A learned potential's quench, last relaxed in r²SCAN+rVV10 by our DFT code.", "cubic_cell_side_angstrom": 11.208, "positions_angstrom": {"La": [[3.95, 6.94, 9.19], [6.77, 2.32, 5.18], [4.8, 1.06, 2.05], [7.94, 7.8, 7.08], [8.91, 1.38, 8.14], [0.98, 8.93, 1.05], [0.45, 5.06, 9.74], [4.2, 2.7, 8.17], [1.34, 6.07, 4.2], [8.99, 7.17, 3.02]], "Nb": [[7.37, 10.42, 10.55], [0.33, 9.01, 8.67], [3.04, 4.31, 0.93], [2.89, 9.13, 3.83]], "O": [[5.24, 7.35, 11.03], [4.15, 0.34, 8.71], [1.1, 10.01, 3.28], [10.77, 5.41, 2.83], [7.03, 4.79, 0.15], [3.14, 8.89, 10.7], [4.29, 5.8, 4.26], [5.14, 2.98, 3.45], [3.69, 9.84, 2.19], [5.57, 5.01, 8.9], [7.56, 10.38, 8.52], [4.05, 11.1, 0.13], [0.91, 10.05, 10.18], [0.18, 7.58, 10.2], [4.64, 5.18, 1.37], [9.44, 5.66, 10.31], [10.97, 4.09, 5.15], [6.44, 0.26, 3.83], [2.68, 10.37, 5.48], [6.36, 10.19, 1.0], [9.78, 8.28, 8.61], [9.71, 1.78, 0.42], [8.04, 3.35, 9.59], [8.96, 3.82, 1.71], [0.21, 0.28, 4.98], [2.27, 7.69, 2.74], [9.21, 9.37, 5.91], [6.72, 2.17, 1.3], [6.01, 6.82, 6.06], [2.21, 1.75, 6.92], [6.03, 1.15, 7.35], [4.74, 3.44, 6.01], [9.06, 6.31, 5.45], [2.24, 4.07, 5.41], [7.61, 1.02, 10.39], [4.63, 8.8, 4.49], [10.99, 7.9, 4.13], [11.09, 2.22, 3.01], [9.27, 10.11, 3.52], [8.57, 3.86, 4.41], [0.91, 0.45, 1.21], [10.97, 2.66, 9.52], [2.05, 10.39, 8.05], [1.81, 7.83, 8.15], [6.77, 6.03, 3.07], [10.78, 10.97, 8.13], [7.87, 7.22, 0.84], [10.98, 1.96, 6.87], [8.29, 5.46, 7.72], [10.87, 4.69, 7.48], [2.68, 1.34, 3.31], [2.56, 4.3, 2.82], [7.31, 8.4, 4.24], [7.53, 7.16, 9.51], [5.33, 7.89, 2.13], [2.45, 7.8, 5.37], [3.78, 2.78, 0.37], [2.64, 5.55, 10.71], [8.32, 0.61, 5.71], [8.26, 3.14, 6.81], [0.52, 9.38, 6.5], [4.34, 8.99, 7.62], [10.25, 7.78, 1.15], [1.0, 3.59, 0.52], [8.95, 9.53, 10.8], [2.15, 4.11, 8.15], [5.67, 9.66, 9.84], [1.95, 1.3, 10.09], [6.46, 9.86, 6.26]], "Ta": [[1.05, 3.43, 6.75], [4.77, 9.13, 0.66], [0.88, 0.31, 6.8], [6.2, 6.29, 1.23], [8.05, 2.85, 0.31], [7.38, 5.22, 9.39], [3.91, 4.0, 4.35], [2.81, 10.89, 9.93], [10.68, 9.61, 4.76], [5.72, 10.54, 7.88], [5.72, 7.26, 4.33], [10.06, 3.75, 3.23], [7.67, 10.38, 4.72], [9.3, 4.63, 6.23], [9.36, 7.53, 10.63], [0.34, 1.96, 11.15]], "Ti": [[2.69, 9.0, 6.75], [1.07, 0.77, 3.05]]}}, "density": {"method": "The volume that VASP's r²SCAN+rVV10 gave after the learned potential's quench.", "known_error": "It was 4% from the measured density (root mean square) in 45 oxide glasses and dense films.", "g_per_cm3": 6.91}, "thermal_conductivity": {"method": "Calculated by the harmonic theory of Allen and Feldman, in r²SCAN+rVV10 without spin, by our plane-wave PAW DFT code. That relaxed the cell's atoms again at its volume, to 0.003 eV/Å, and found its force constants by perturbation theory, at 500 eV and Γ. They were interpolated to 4×4×4 wavevectors, with the long-ranged forces of the Born charges. A mode's diffusivity sums its couplings to the others by the heat flux, and we gave that sum's delta function a Gaussian's standard deviation of 1.1 meV, which is four spacings of the lower half of the modes. The modes have Bose–Einstein statistics, and the structure is frozen at every temperature. Anharmonicity, the long free paths of sound waves, any electrons' heat and a film's interfaces are left out.", "known_error": "It usually reads low, and it failed its check on films. For about 55 bulk oxide glasses at room temperature, it gave a median 0.8 of the measured value, and 0.65 to 1.1 for eight in ten. About a quarter of those were measured as diffusivities, which we multiplied by our own heat capacities. For 19 oxide and nitride films the median was 0.8 too, but that range was 0.5 to 1.6, and it predicted the changes between one laboratory's films no better than assuming none. In–Zn and In–Ga–Zn oxides read 0.45 to 0.75, and no oxide of Hf or Zr could be checked. Other temperatures are nearly unchecked, and the cold values can be much lower still, as Si₃N₄'s was at 100 K.", "at_300_k_w_per_m_k": 0.696, "along_x_y_and_z_at_300_k_w_per_m_k": [0.745, 0.636, 0.708], "by_temperature_w_per_m_k": {"100 K": 0.359, "150 K": 0.484, "200 K": 0.578, "250 K": 0.646, "300 K": 0.696, "400 K": 0.761, "500 K": 0.797, "600 K": 0.82}}, "dielectric_response": {"method": "Perturbation theory in r²SCAN+rVV10 by our DFT code, on a shifted 2×2×2 mesh, with the ions' part from the harmonic modes at Γ. One soft mode can dominate that part in a cell.", "known_error": "These weren't themselves checked against measurements. In 356 oxide cells both constants were a median 2% above those of a method in VASP, whose static constant erred by about 25% against measured oxides. That one was 1.6 to 1.8 times too high for five of nine films with much La or Zr, and only 0.4 to 0.6 of the four highest measured constants, those of Nb₂O₅, SrTa₂O₆, LaLuO₃ and a bismuth borate.", "electronic_dielectric_constant": 4.36, "static_dielectric_constant": 18.8, "mean_born_charges_e": {"La": 4.43, "Nb": 5.53, "O": -2.45, "Ta": 5.84, "Ti": 4.53}}, "run_times": ["r²SCAN+rVV10 relaxation, perturbation theory with a field and Allen–Feldman sums in our DFT code (101 atoms): 659 s on 16 vCPUs (AMD EPYC)."]}